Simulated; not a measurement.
{"formula": "Au11Bi3", "space_group": "Immm", "property": "plasma frequency and Fermi velocity", "method": {"name": "r²SCAN", "program": "The DFT code and BoltzTraP2 26.3.1", "known_error": "In our tests on 28 metals, its plasma frequencies missed the measured ones by 13% in the median and were mostly too high, most of all in the magnets Fe and FeSn, at 1.7 and 2.6 times the measured."}, "notes": ["BoltzTraP2 interpolated the bands from 2236 irreducible k-points. The sums over the Fermi surface are at 300 K, without spin–orbit coupling. The plasma frequency is Drude's, unscreened. All electrons are taken to have one mean free path λ, which isn't calculated. Correlations that make electrons heavier are left out."], "structure": {"cell": {"a": 4.188, "b": 11.29, "c": 12.229}, "sites": [["Au", "2a", 0, 0, 0], ["Au", "4h", 0, 0.3342, 0.5], ["Au", "8l", 0, 0.1276, 0.3717], ["Au", "8l", 0, 0.2054, 0.1568], ["Bi", "2d", 0.5, 0, 0.5], ["Bi", "4j", 0.5, 0, 0.2042]], "relaxed_in": "r²SCAN", "starting_structure": "a calculated one from the Alexandria database"}, "values": {"plasma_frequency_eV": 4.05, "rms_fermi_velocity_1e5_m_per_s": 6.86, "resistivity_times_mean_free_path_1e-16_ohm_m2": 22.0, "lowest_plasma_frequency_eV": 3.55, "highest_plasma_frequency_eV": 4.83, "resistivity_times_mean_free_path_along_best_axis_1e-16_ohm_m2": 16.3, "resistivity_times_mean_free_path_along_worst_axis_1e-16_ohm_m2": 27.6}, "ground_state": {"method": "r²SCAN", "program": "dft", "energy_above_hull_meV_per_atom": 70, "magnetic_order": "none"}, "notes_on_the_results": {"notes": ["The plasma frequency is 4.83 eV along a, 3.64 along c and 3.55 along b, with a root mean square of 4.05. On their own k-mesh, these sums have 0.28 states per eV and atom at the Fermi level.", "The resistivity times λ is 16.3 × 10⁻¹⁶ Ω m² along a, 25.9 along c and 27.6 along b, with a harmonic mean of 22.0."]}, "run_times": {"this_property": ["r²SCAN single point with band energies, 12 runs (14 atoms, 160 k-points): from 12 s (bands at 60 k-points) to 74 s (bands at 746 k-points) on 16 vCPUs, summing to 8.6 min.", "BoltzTraP2, band interpolation and Boltzmann transport, 5 runs (14 atoms): from 5 s (6 bands, 60 irreducible k-points) to 28 s (7 bands, 2,236 irreducible k-points) on 4 vCPUs (Intel Xeon), summing to 55 s.", "Together these used 2.4 vCPU-hours."]}}